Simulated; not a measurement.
{"formula": "W2Se3S", "space_group": "P-6m2", "property": "vacancy", "of": {"defect": "S vacancy", "charge": 0}, "method": {"name": "r²SCAN+rVV10 supercell, relaxed in a fixed cell", "program": "dft", "known_error": "In 25 pure metals the vacancy's energy was 0.3 eV from the measured one on average and up to 1.1 eV off, and five vacancies other than O's in compounds with a gap were 0.2 to 1.1 eV too low; no alloy or metallic compound was checked, and of magnetic compounds only two oxides, whose O vacancies were 0.3 and 0.9 eV too high."}, "notes": ["It is in a supercell of 108 atoms that repeats every 9.8 Å.", "In the compound the chemical potential of S is at most its element's, and wherever it is lower, the vacancy costs less by as much.", "Only the neutral defect was calculated, though in a crystal with a gap a charged one may cost less.", "The values leave out spin–orbit coupling."], "caution": "The crystal's structure or ground state is in some doubt; see the notes after the results.", "values": {"formation_energy_with_its_atom_put_in_its_element_eV": 3.73, "the_same_with_no_atom_moved_eV": 3.87, "element_as": "orthorhombic S₈ (space group Fddd)", "change_of_net_moment_muB": 0.0}, "structure": {"cell": {"a": 3.265, "c": 25.983}, "sites": [["W", "1a", 0, 0, 0], ["W", "1b", 0, 0, 0.5], ["W", "2h", "1/3", "2/3", 0.2543], ["Se", "2g", 0, 0, 0.1897], ["Se", "2g", 0, 0, 0.3188], ["Se", "2h", "1/3", "2/3", 0.0646], ["S", "2h", "1/3", "2/3", 0.441]], "relaxed_in": "r²SCAN+rVV10", "starting_structure": "a calculated one from the Alexandria database"}, "ground_state": {"method": "r²SCAN+rVV10", "program": "dft", "energy_above_hull_meV_per_atom": 10, "magnetic_order": "none"}, "notes_on_the_results": {"notes": ["Relaxing moves the nearest atoms: 3 W by 0.03 Å inwards on average.", "The crystal's gap in r²SCAN+rVV10 is 0.61 eV, and the vacancy leaves no level deep in it, and no free electrons or holes. Its empty levels lie down to about 0.1 eV under the conduction band, and its filled levels lie in the valence band or near it, so any electrons that it frees lie that low, which doesn't rule out a deep donor.", "A learned potential (PET-OMat) gave DFT its first guess, and found no other low minimum by pushing the atoms around this vacancy.", "The remaining notes are on the crystal's structure and ground state.", "At its size, the gap in r²SCAN+rVV10 is typically 20 to 40% too narrow, by our tests, and can be under half the real one."]}, "run_times": {"this_property": ["The learned potential PET-OMat, relaxations of a supercell with a vacancy (107 atoms, 1 defect position): 40 s on 16 vCPUs (Intel Xeon).", "r²SCAN+rVV10 relaxation in a fixed cell, 2 runs (9 k-points): 87 s (108 atoms, 4 steps) and 2.4 min (107 atoms, 6 steps) on 16 vCPUs (AMD EPYC).", "r²SCAN+rVV10 single point, 4 runs (107 atoms): from 58 s (9 k-points) to 2.7 min (9 k-points, spin-polarised) on 16 vCPUs (AMD EPYC), summing to 8.5 min.", "r²SCAN+rVV10 single point, 2 runs (12 atoms): 11 s (81 k-points) and 21 s (288 k-points) on 4 vCPUs (AMD EPYC).", "Together these used 3.5 vCPU-hours.", "Its runs, timed or not, include those on the perfect crystal, but not any shared ones behind its element's energy."]}}